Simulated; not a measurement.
{"formula": "YBiO3", "space_group": "Pnma", "property": "point defect", "of": {"defect": "O vacancy", "site": ["O", "8d", 0.1798, 0.567, 0.6638]}, "method": {"name": "r²SCAN supercell at one k-point, searched from several starting structures in PBEsol, corrected for its size, and set against HSE06's band edges", "program": "VASP 6.6.1, with our DFT code for the band edges and the permittivity, and pydefect 0.10.1 for the correction", "known_error": "Seven anion vacancies' levels were 0.6 eV from measured ones on average; formation energies were 0.5 eV off for Schottky and Frenkel pairs, nearly all in halides, and a like calculation of neutral oxygen vacancies was 0.8 eV off."}, "notes": ["Only the nearest neighbours are listed, so longer bonds may be left out. In such a compound of Bi, HSE06's gap may be too wide as well as too narrow, and the levels' depths err with it. The edges' error also passes into the formation energies of charged states, and of those with a shallow or localised carrier.", "The remaining notes are on the crystal's structure and ground state.", "With spin–orbit coupling a gap in r²SCAN is usually too narrow, so it needn't be nearer the real one than the gap without."], "caution": "Some of these results are doubtful; see the notes after them.", "structure": {"cell": {"a": 6.233, "b": 8.395, "c": 5.755}, "sites": [["Y", "4a", 0, 0, 0], ["Bi", "4c", 0.0302, 0.25, 0.4875], ["O", "4c", 0.4486, 0.25, 0.6484], ["O", "8d", 0.1798, 0.567, 0.6638]], "relaxed_in": "r²SCAN", "starting_structure": "a calculated one from the Alexandria database"}, "values": {"host_band_gap_eV": 3.94, "stable_charges": [2, 0], "further_charges_may_be_stable": true, "transition_levels": [{"charges": "+2/0", "above_valence_band_eV": 2.01, "below_conduction_band_eV": 1.93}], "formation_energy_with_fermi_level_at_valence_band_top_eV": {"+2": -1.53, "+1": 0.57, "0": 2.49}, "formation_energy_with_fermi_level_in_mid_gap_eV": 2.41, "growth_for_these_energies": {"favours_the_defect": "most", "chemical_potentials_from_elements_at_0_K_eV": {"O": -2.21}, "in_equilibrium_with": ["the phases into which the crystal would decompose, in its place", "elemental Bi", "solid Y₂O₃ from the Materials Project", "solid Y₃Bi₅O₁₂ (structure by analogy)"]}, "opposite_growth": {"chemical_potentials_from_elements_at_0_K_eV": {"O": -1.1}, "in_equilibrium_with": ["the phases into which the crystal would decompose, in its place", "O₂ gas at 1000 K and 1 bar"], "adds_to_formation_energy_eV": 1.11}, "capture_of_a_carrier": {"charge_before": 1, "captures": "electron", "zero_phonon_line_eV": 2.02, "relaxation_energy_eV": 0.68, "mean_phonon_energy_meV": 43, "huang_rhys_factor": 15.8, "classical_barrier_to_nonradiative_capture_eV": 0.65, "emission_peak_if_radiative_eV": 1.33, "emission_width_at_300_K_eV": 0.49}}, "ground_state": {"method": "r²SCAN", "program": "our DFT code", "energy_above_hull_meV_per_atom": 53, "magnetic_order": "none"}, "notes_on_the_results": {"notes": ["Charges from +2 to −4 were calculated, in a supercell of 80 atoms whose images lie 11.5 Å apart. There, at one mean-value k-point, away from Γ, VASP relaxed 17 defect structures with PBEsol, and then, with r²SCAN, the best at each charge that the defect held. A relaxation stops, often at its first step in the second functional, once it is predicted to gain under 4 meV more in the first or 8 meV in the second, and that gain is counted. One that runs out of steps may have up to 50 meV left. The size correction (after Kumagai and Oba) uses a static permittivity of 22 to 39 by axis. Of two sites it is on the one that is lowest at a charge of +2, by 0.22 eV in PBEsol. Its other charges were started only there, and on another site its levels may differ.", "Aligned by the mean electrostatic potential, HSE06's valence-band top lies 0.44 eV below r²SCAN's, and its conduction-band bottom 0.16 eV above r²SCAN's, whose gap is 3.34 eV with the supercell's settings. These values leave out spin–orbit coupling, which narrows the ground state's gap by 0.40 eV. Unless it is said below, a deep level stays put while those edges move, so its depth changes by that edge's shift.", "The level (+2/0) takes more than one electron at once, but there the charge +1 lies 0.09 eV higher, so near that a negative U isn't shown.", "At a charge of +2, its nearest Bi (at first 2.20 Å away) moves about 0.45 Å outwards, and its 2 nearest Y (at first 2.28 to 2.31 Å away) move about 0.25 Å outwards. At a charge of 0, its nearest Bi (at first 2.20 Å away) moves about 0.35 Å inwards, and its 2 nearest Y (at first 2.28 to 2.31 Å away) move about 0.25 Å outwards. At a charge of −4, one Bi atom nearby moves 1.1 Å towards the site, and then has 1 O at 2.71 Å, 2 Y at 3.12 to 3.18 Å and 2 Bi at 3.19 to 3.24 Å, while one other Bi atom moves 0.6 Å towards the site.", "At a charge of −2 it or the atoms near it can rearrange, but the best such structure that was found misses being stable by 0.55 eV where it comes nearest: its nearest Bi (at first 2.20 Å away) moves about 0.65 Å inwards, and its 2 nearest Y (at first 2.28 to 2.31 Å away) move about 0.25 Å outwards.", "These energies put the crystal 53 meV per atom above its competing phases of other formulas, so it is taken as level with them, which narrows the chemical potentials' range or fixes them.", "At a charge of +1 the defect can capture an electron from the conduction-band bottom, which frees 2.02 eV. The atoms then move, by 3.8 amu^½ Å in mass-weighted distance, and give 0.68 eV to phonons, so the emission peaks at 1.33 eV. Of that relaxation, 0.28 eV is the correction for the cell's size, mostly for the ions' polarisation beyond it. The motion and its forces are only those within the cell. By the forces that set off that motion, the phonons' mean energy is 43 meV, and so the Huang–Rhys factor is 16. That makes the band 0.41 eV wide at half its height in the cold, and 0.49 eV at 300 K. The two states' parabolas cross 0.65 eV up, which is the classical barrier to capture without light. Any error in HSE06's gap passes into these energies. This capture is at the level (+1/0), 1.92 eV above the valence-band top and 2.02 eV below the conduction-band bottom. That isn't among the levels above, since the state at a charge of +1 misses being stable by 0.09 eV where it comes nearest. In that state, with one unpaired electron and 53% of the atoms' spin on one Bi, its nearest Bi (at first 2.20 Å away) moves about 0.2 Å inwards, and its 2 nearest Y (at first 2.28 to 2.31 Å away) move about 0.25 Å outwards. Stiff modes rule the phonons' mean energy, so the Huang–Rhys factor is a lower bound. The electron is taken from its band's edge, though by this method it first traps itself in this crystal, by 0.85 eV, which would lower the zero-phonon line by as much. In our tests in GaN, this method's emission peaks were 0.15 to 0.9 eV too low.", "At a charge of −4 the defect has more electrons than its kind usually holds. The extra electrons may be trapped on the host's atoms beside it, and no run shows whether they would be lower if trapped far away.", "A charge more negative than −2 would be unusual for this defect, and isn't counted. Whether a charge more negative than 0 is stable isn't known, since that turns on an energy that this method can't give.", "These numbers aren't settled, and are only for information. With the Fermi level at the valence-band top, the formation energy came out at 5.66 eV at a charge of −1, 8.12 eV at −2, 10.56 eV at −3 and 12.64 eV at −4. Counted from the valence-band top, the runs put the level (0/−4) at 2.54 eV.", "O₂ is taken as no richer than at 1000 K and 1 bar, and all else is at 0 K. With the Fermi level less than 0.76 eV above the valence-band top its energy is below zero, so it would form until it had pushed the Fermi level back. No growth is in equilibrium with so unstable a crystal. Its own atoms' chemical potentials are on average 0.05 eV higher than those that are used, and one element's may be many times that, which would shift the formation energies, but not the levels.", "Another form of this crystal is 2 meV per atom lower, so this one may be unstable to a distortion that this supercell can't hold.", "The remaining notes are on the crystal's structure and ground state.", "Without spin–orbit coupling, a wide gap in r²SCAN of an oxide of Bi is typically within about 10% of the measured edge of absorption."]}, "run_times": {"this_property": ["Our DFT code, r²SCAN single point (20 atoms, 36 k-points): 16 s on 4 vCPUs (Intel Xeon).", "Our DFT code, HSE06 single point with band energies (20 atoms, 24 k-points, bands at 3 k-points): 76 s on 16 vCPUs (AMD EPYC).", "Our DFT code, r²SCAN single point with band energies (20 atoms, 64 k-points, bands at 4 k-points): 13 s on 4 vCPUs (AMD EPYC).", "Our DFT code, r²SCAN DFPT Γ-point phonons, permittivity and Born charges with their ground state (20 atoms, 36 k-points, further k-points of its own for the field's response): 62 s on 16 vCPUs (AMD EPYC).", "pydefect, finite-size charge corrections, 22 runs: 2 to 3 s each on 4 vCPUs (AMD EPYC), summing to 45 s.", "Its runs, timed or not, include those on the perfect crystal, and any on an element, but not those behind its hull of competing phases."]}}